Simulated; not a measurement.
{"formula": "BaCd2CoF8", "space_group": "P2/m", "property": "effective masses", "method": {"name": "r²SCAN+U without spin–orbit coupling or phonons, as the bare bands' conductivity masses, averaged over each edge's carriers at 300 K", "program": "The DFT code and BoltzTraP2 26.3.1"}, "notes": ["A carrier's mass is the harmonic mean over directions.", "The distance to the next band is the least at one k-point, among the states within 0.1 eV of the edge.", "A density-of-states mass is that of one band with both spins which would hold as many carriers.", "The moments are held in their order, which a real crystal may have lost at 300 K. Another order, even of nearly the same energy, can halve or double a heavy mass.", "Values are capped at 50 mₑ. A heavier mass is only rough, and the interpolation's noise can make it far too light.", "These masses can depend strongly on the U, and with the same U two codes differed by a quarter in one of our tests. Real carriers in such a crystal may hop as small polarons, which are left out.", "Coordinates of k are in the reciprocal axes of the conventional cell.", "The remaining notes are on the crystal's structure and ground state.", "In our tests on five chlorides and bromides, the gap in r²SCAN with a U was up to 1.5 eV too narrow. We have tested no fluoride, whose gap may be several eV too narrow.", "r²SCAN+U can choose the wrong magnetic order, or give one to a crystal that really has none."], "caution": "Some of these results are doubtful; see the notes after them.", "structure": {"cell": {"a": 4.598, "b": 7.321, "c": 5.335, "beta": 90.71}, "sites": [["Ba", "1a", 0, 0, 0], ["Cd", "2l", 0.5, 0.2688, 0.5], ["Co", "1b", 0, 0.5, 0], ["F", "2m", 0.4614, 0, 0.7323], ["F", "2n", 0.3518, 0.5, 0.7512], ["F", "4o", 0.1241, 0.2944, 0.2417]], "relaxed_in": "r²SCAN+U (U = 2.3 eV on Co)", "starting_structure": "a calculated one from the Alexandria database"}, "values": {"electron_mass_mₑ": 0.52, "electron_masses_by_direction_mₑ": {"along b": 0.49, "at 6° from [101]": 0.52, "at 2° from [10−1]": 0.56}, "electron_density_of_states_mass_mₑ": 0.33, "effective_density_of_conduction_states_at_300_K_per_cm3": 4.8e+18, "conduction_bottom_at": "Γ", "distance_to_the_next_conduction_band_of_its_spin_eV": 1.37, "distance_to_the_conduction_bottom_of_the_other_spin_eV": 0.09, "hole_mass_mₑ": 19, "hole_masses_by_direction_mₑ": {"at 4° from c": 11, "along b": 16, "at 4° from the normal to the bc plane": "over 50"}, "hole_density_of_states_mass_mₑ": 11, "effective_density_of_valence_states_at_300_K_per_cm3": 9.7e+20, "valence_top_at": "zone-boundary point k = (0, 0.5, 0.5)", "distance_to_the_next_valence_band_of_its_spin_eV": 0.06, "distance_to_the_valence_top_of_the_other_spin_eV": 0.84}, "ground_state": {"method": "r²SCAN+U", "program": "dft", "energy_above_hull_meV_per_atom": 94, "magnetic_order": "ferromagnetic", "kind_of_order_is_decided_in_this_method": false}, "notes_on_the_results": {"notes": ["Holes, whose edge lies at the zone-boundary point k = (0, 0.5, 0.5): 11.4 mₑ at 4° from c, 15.9 along b and 170 at 4° from the normal to the bc plane, with a harmonic mean of 19.1. Their density-of-states mass, that of one band with both spins which would hold as many carriers as all their valleys do, is 11.4 mₑ. At the edge's own wavevector, the next band of its spin lies 0.21 eV lower. Among the states within 0.1 eV of the edge, that vertical distance falls to about 0.06 eV. The other spin's edge lies about 0.84 eV lower.", "The remaining notes are on the crystal's structure and ground state.", "The magnetic order is undecided, since the lowest states are too close to rank with confidence.", "The gap depends on the order: in r²SCAN+U and on the same k-points, another state, with opposed spins and no net moment, has a gap that is 0.09 eV wider."], "on_the_method": {"known_error": "We have no test on magnets or on bands as narrow as its holes', whose masses depend strongly on the functional and the U, and whose real carriers often hop as small polarons."}}, "run_times": {"this_property": ["r²SCAN+U single point with band energies, 6 runs (12 atoms, 224 k-points, spin-polarised): from 12 s (bands at 1 k-point) to 63 s (bands at 320 k-points) on 16 vCPUs, summing to 3.0 min.", "BoltzTraP2, band interpolation and Boltzmann transport (12 atoms, 4 bands, 372 irreducible k-points): 4 s on 4 vCPUs (Intel Xeon).", "Together these used 48 vCPU-minutes."]}}